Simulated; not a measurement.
{"layers_of": "C", "formula": "C", "series": "Only the coverage changes.", "face": "Mo₃Si(110)", "about": "Part of a network of reactions for the thermal atomic layer deposition of Mo3Si on itself. The slab was cut from the crystal at rev-vdW-DF2's lattice (a = 4.891 Å), and is 6.7 Å thick, with its lowest 44% of atoms held and Si outermost. In rev-vdW-DF2 it had the lowest surface energy of 15 endings of 5 low-index faces that aren't polar, each in its smallest cell, at chemical potentials midway between those of the film's equilibria with its two neighbouring solids. In rev-vdW-DF2's tests of this slab with Cl, CO and an adatom, a finer k-mesh than the energies' moved an energy of adsorption by up to 0.008 eV (0.5%), a wider cell (where the site was the same) by 0.005 eV (0.3%), and more held layers by 0.05 eV (3.1%), where the percentages are of those energies' mean size.", "method": "Plane-wave PAW DFT in our DFT code. rev-vdW-DF2 made the structures and vibrations, from starts that learned potentials proposed, and r²SCAN+rVV10, optB88-vdW and RPBE are single points on those structures. optB88-vdW is close kin to rev-vdW-DF2, so their agreement shows little. RPBE has no dispersion, so it binds large fragments too weakly, to the slab and to each other. A star marks what is adsorbed. Energies are electronic, with no zero-point energy unless they say so. PET-MAD ran with D3 dispersion. The slab is Mo48Si24, with its lowest 32 atoms held, in a cell of 1.35 nm² by 20 Å, with a dipole correction. Its k-mesh is 2×2 shifted for structures and 3×3 shifted for energies, which are extrapolated from a Gaussian smearing of 0.2 eV. Each energy had a search for lower electronic states. rev-vdW-DF2's also tested for a magnet, and the other methods have spin only where it found one. Each layer is the lowest that was found with every copy whole and touching the slab, and with no atom of the slab over about 1.8 Å from its site. It has to repeat with the cell, so an order that doesn't fit is missed. Copies may not come within bonding distance, of about 1.25 single bonds, except by metal, Si or B atoms, or as bare P. Nothing here tests a layer against breaking up, or against a compound of the film.", "known_errors": ["Against 9 binding energies of H, O and small molecules on Ru, Rh and Ir, derived from measurements, the mean absolute error was 0.33 eV (29% of the mean size) in rev-vdW-DF2, 0.49 (43%) in r²SCAN+rVV10, 0.33 (29%) in optB88-vdW and 0.29 (25%) in RPBE. In rev-vdW-DF2, all of them were too strong. RPBE's error is mostly that of NH₃ and two alkanes, which it binds too weakly or not at all. In rev-vdW-DF2, 7 differences between them of over 0.2 eV (0.61 on average) were 25% off, and 100% had the right sign. So rev-vdW-DF2 missed our pass mark (0.2 eV and 25%, with differences under 50% off and 85% right in sign). Trends between faces are barely tested. No measured case had a halogen, a precursor or a large ligand, or was on Mo or a compound.", "Against the 7 densest layers seen in vacuum on Ru and Rh, the mean absolute error was 0.10 of a layer (17% of the mean size) in rev-vdW-DF2, 0.14 (23%) in r²SCAN+rVV10, 0.10 (17%) in optB88-vdW and 0.08 (14%) in RPBE. Ours end where one more molecule binds by under 30 kT, partly at assumed temperatures, and Cl's and Br's were 56% and 31% too dense in rev-vdW-DF2, though slow sticking may limit the measured ones. Against 2 measured falls of binding with coverage on Ru, the mean absolute error was 0.18 eV (41% of the mean size) in rev-vdW-DF2, 0.15 (34%) in r²SCAN+rVV10, 0.18 (40%) in optB88-vdW and 0.07 (16%) in RPBE. So rev-vdW-DF2 met our pass mark (20% in the layers, and 0.2 eV and 50% in the falls). No measured case was of a large ligand, or on Mo or a compound.", "For 42 random fragments and faces, a search twice as long from another seed differed by 0.010 eV a copy on average over 216 counts (4% of their mean change with coverage), and 0.24 at worst, where no atom of the slab had moved by over 0.8 Å. Where one had, it was 0.037 eV a copy on average over 69 counts (11% of their mean change with coverage), and 0.23 at worst.", "In 54 random cases with no spin in the narrower cells, VASP's r²SCAN+rVV10 gave the changes in a copy's mean energy with coverage within 0.011 eV of this program's on average (2.4% of their mean size), and 0.05 eV at worst."], "search": "At each count the learned potential PET-MAD began 64 to 112 relaxations, of ordered and random arrangements and of changes to the lowest. Another learned potential also ranked the lowest, with short anneals. DFT relaxed up to 4 of each count, and a lower one may exist.", "reaction": "CH4(g) → C* + 2 H2(g)", "how_to_read": "A further copy's energy is the mean for those added since the row before. Structures have z from the clean slab's highest atom. Only the last listed copy vibrates, with everything else still, and it needn't be a typical one.", "clean_face_in_rev-vdW-DF2": {"sides_Å": [[11.98, 0.0], [-3.99, 11.3]], "repeats_of_its_smallest_cell": 4, "work_function_eV": 4.7, "highest_atoms_Å": "Mo 9.42 0.62 -2.37; Mo 5.43 3.44 -2.37; Mo -2.56 9.09 -2.37; Mo 1.44 6.27 -2.37; Mo 6.55 0.79 -2.37; Mo 2.56 3.61 -2.37; Mo 6.55 9.26 -2.37; Mo -1.44 6.44 -2.37; Mo 3.99 7.77 -1.53; Mo 0.00 10.59 -1.53; Mo 7.99 4.94 -1.53; Mo 0.00 2.12 -1.53; Mo 2.00 9.18 -1.52; Mo 2.00 0.71 -1.53; Mo 5.99 6.35 -1.53; Mo 9.98 3.53 -1.53; Mo 4.45 10.52 -0.58; Mo 4.45 2.05 -0.58; Mo 8.44 7.70 -0.58; Mo 0.45 4.88 -0.58; Mo 7.53 2.18 -0.58; Mo 3.54 5.01 -0.58; Mo 7.53 10.66 -0.58; Mo -0.45 7.83 -0.58; Si 6.04 0.06 0.00; Si 2.04 2.89 0.00; Si 6.04 8.54 0.00; Si -1.95 5.71 0.00; Si 1.95 7.00 0.00; Si -2.04 9.82 0.00; Si 5.94 4.17 0.00; Si 9.94 1.35 0.00"}, "layers": [{"copies": 1, "per_nm²": 0.7, "each_further_copy_eV": {"rev-vdW-DF2": 2.4, "r²SCAN+rVV10": 2.68, "optB88-vdW": 2.44, "RPBE": 2.74, "range": "0.34 eV, 13% of their mean size (0.28 eV without RPBE)", "signs": "agree"}, "in_rev-vdW-DF2": {"copies_by_their_bonds": {"C to 3 Mo and 1 Si": 1}, "bonds_to_the_slab_Å": {"C–Mo": "2.04 to 2.20", "C–Si": "1.90"}, "mean_bader_charge_e": -1.44, "work_function_eV": 4.76, "largest_move_of_a_slab_atom_Å": 0.29, "the_last_copy's_wavenumbers_cm-1": "306 450 619", "structure_Å": "C 11.17 3.08 0.16"}}, {"copies": 4, "per_nm²": 3.0, "each_further_copy_eV": {"rev-vdW-DF2": 2.42, "r²SCAN+rVV10": 2.69, "optB88-vdW": 2.43, "RPBE": 2.72, "range": "0.30 eV, 12% of their mean size (0.27 eV without RPBE)", "signs": "agree"}, "mean_of_all_copies_eV": {"rev-vdW-DF2": 2.42, "r²SCAN+rVV10": 2.69, "optB88-vdW": 2.43, "RPBE": 2.73}, "in_rev-vdW-DF2": {"copies_by_their_bonds": {"C to 2 Mo and 2 Si": 2, "C to 2 Mo and 1 Si": 1, "C to 3 Mo and 1 Si": 1}, "bonds_to_the_slab_Å": {"C–Mo": "1.99 to 2.19", "C–Si": "1.86 to 2.11"}, "to_the_nearest_other_copy_Å": "4.42 to 4.95", "mean_bader_charge_e": -1.44, "work_function_eV": 5.18, "largest_move_of_a_slab_atom_Å": 0.38, "the_last_copy_is_bonded": "C to 2 Mo and 2 Si", "the_last_copy's_wavenumbers_cm-1": "338 472 533", "structure_Å": "C 7.91 9.15 0.72; C 6.02 2.49 0.77; C 0.82 9.58 0.11; C 2.00 4.86 0.72"}}, {"copies": 8, "per_nm²": 5.9, "mean_of_all_copies_eV": {"rev-vdW-DF2": 2.29, "r²SCAN+rVV10": 2.55, "optB88-vdW": 2.29, "RPBE": 2.66}, "in_rev-vdW-DF2": {"copies_by_their_bonds": {"C to 2 Mo and 1 Si": 2, "C to 4 Mo and 1 Si": 2, "C to 2 Mo and 2 Si": 2, "C to 3 Mo and 1 Si": 1, "C to 3 Mo and 2 Si": 1}, "bonds_to_the_slab_Å": {"C–Mo": "1.94 to 2.57", "C–Si": "1.80 to 1.98"}, "to_the_nearest_other_copy_Å": "2.77 to 3.73", "copies_under_a_slab_atom": 2, "mean_bader_charge_e": -1.66, "work_function_eV": 4.91, "largest_move_of_a_slab_atom_Å": 1.25, "the_last_copy_is_bonded": "C to 3 Mo and 2 Si", "the_last_copy's_wavenumbers_cm-1": "466 482 645", "structure_Å": "C 4.31 8.73 0.37; C 9.48 5.85 -0.47; C 9.43 0.92 -0.01; C 0.82 9.58 0.11; C 0.17 6.36 0.85; C -1.08 3.71 0.57; C 6.05 2.33 0.75; C 0.59 1.29 0.13"}}, {"copies": 12, "per_nm²": 8.9, "mean_of_all_copies_eV": {"rev-vdW-DF2": 1.97, "r²SCAN+rVV10": 2.2, "optB88-vdW": 1.95, "RPBE": 2.34}, "in_rev-vdW-DF2": {"copies_by_their_bonds": {"C to 2 Mo and 2 Si": 6, "C to 3 Mo and 1 Si": 2, "C to 4 Mo and 1 Si": 2, "C to 5 Mo and 1 Si": 2}, "bonds_to_the_slab_Å": {"C–Mo": "2.01 to 2.52", "C–Si": "1.82 to 2.01"}, "to_the_nearest_other_copy_Å": "2.94 to 3.50", "copies_under_a_slab_atom": 4, "mean_bader_charge_e": -1.79, "work_function_eV": 4.73, "largest_move_of_a_slab_atom_Å": 1.56, "the_last_copy_is_bonded": "C to 5 Mo and 1 Si", "the_last_copy's_wavenumbers_cm-1": "441 474 582", "structure_Å": "C 6.82 7.07 0.55; C 2.81 1.25 0.54; C 0.15 9.74 0.54; C 8.36 4.24 0.38; C 5.76 10.30 0.91; C 1.95 4.57 0.87; C -1.78 6.94 0.09; C 6.48 0.98 -0.05; C 5.41 4.60 -0.30; C -2.83 10.06 -0.21; C 2.21 7.17 -0.50; C -1.82 1.56 -0.49"}}, {"copies": 13, "per_nm²": 9.6, "mean_of_all_copies_eV": {"rev-vdW-DF2": 2.0, "r²SCAN+rVV10": 2.24, "optB88-vdW": 1.99, "RPBE": 2.38}, "in_rev-vdW-DF2": {"copies_by_their_bonds": {"C to 2 Mo and 2 Si": 5, "C to 4 Mo and 1 Si": 3, "C to 5 Mo and 1 Si": 2, "C to 3 Mo and 1 Si": 1, "C to 3 Mo and 2 Si": 1, "C to 5 Mo": 1}, "bonds_to_the_slab_Å": {"C–Mo": "1.95 to 2.64", "C–Si": "1.81 to 2.02"}, "to_the_nearest_other_copy_Å": "2.55 to 3.34", "copies_under_a_slab_atom": 6, "mean_bader_charge_e": -1.74, "work_function_eV": 4.7, "largest_move_of_a_slab_atom_Å": 1.56, "the_last_copy_is_bonded": "C to 5 Mo", "the_last_copy's_wavenumbers_cm-1": "315 512 732", "structure_Å": "C 5.66 10.28 0.93; C 6.60 6.92 0.51; C 10.16 1.60 -0.46; C -1.05 5.53 -0.27; C 2.30 7.03 -0.44; C 5.22 3.94 -0.01; C 6.56 0.89 -0.05; C 2.16 4.41 0.95; C 8.28 4.25 0.35; C -2.92 10.11 -0.09; C 2.90 1.13 0.53; C 0.14 9.61 0.70; C -1.43 8.29 -1.09"}}, {"copies": 14, "per_nm²": 10.3, "mean_of_all_copies_eV": {"rev-vdW-DF2": 2.04, "r²SCAN+rVV10": 2.27, "optB88-vdW": 2.02, "RPBE": 2.42}, "in_rev-vdW-DF2": {"copies_by_their_bonds": {"C to 2 Mo and 2 Si": 6, "C to 4 Mo and 1 Si": 6, "C to 5 Mo and 1 Si": 1, "C to 2 Mo and 1 Si": 1}, "bonds_to_the_slab_Å": {"C–Mo": "1.93 to 2.60", "C–Si": "1.81 to 2.01"}, "to_the_nearest_other_copy_Å": "2.79 to 3.56", "copies_under_a_slab_atom": 6, "mean_bader_charge_e": -1.77, "work_function_eV": 4.69, "largest_move_of_a_slab_atom_Å": 1.5, "the_last_copy_is_bonded": "C to 2 Mo and 1 Si", "the_last_copy's_wavenumbers_cm-1": "429 500 624", "structure_Å": "C 5.68 10.33 0.92; C 6.59 7.02 0.60; C 10.14 1.57 -0.49; C -1.70 5.15 -0.72; C 2.40 7.15 -0.52; C 5.22 4.43 -0.25; C 6.49 1.02 -0.02; C 1.82 4.62 0.86; C 8.07 4.24 0.71; C -2.86 10.20 -0.15; C 2.81 1.36 0.56; C 0.07 9.86 0.83; C -0.77 8.37 -1.65; C 9.82 7.39 1.05"}}, {"copies": 15, "per_nm²": 11.1, "mean_of_all_copies_eV": {"rev-vdW-DF2": 2.06, "r²SCAN+rVV10": 2.28, "optB88-vdW": 2.05, "RPBE": 2.43}, "in_rev-vdW-DF2": {"copies_by_their_bonds": {"C to 2 Mo and 2 Si": 6, "C to 5 Mo and 1 Si": 3, "C to 4 Mo and 1 Si": 3, "C to 3 Mo and 1 Si": 2, "C to 2 Mo and 1 Si": 1}, "bonds_to_the_slab_Å": {"C–Mo": "1.97 to 2.60", "C–Si": "1.80 to 2.33"}, "to_the_nearest_other_copy_Å": "2.59 to 3.12", "copies_under_a_slab_atom": 7, "mean_bader_charge_e": -1.72, "work_function_eV": 4.8, "largest_move_of_a_slab_atom_Å": 1.6, "the_last_copy_is_bonded": "C to 4 Mo and 1 Si", "the_last_copy's_wavenumbers_cm-1": "332 427 798", "structure_Å": "C 0.13 9.68 0.61; C 6.28 6.91 0.50; C -1.02 8.34 -1.29; C 7.87 4.18 0.71; C 2.45 6.70 -0.39; C 1.88 4.39 0.90; C 5.71 10.35 0.95; C 2.86 1.19 0.54; C 2.72 9.27 -0.46; C 5.01 3.81 0.08; C 10.10 1.57 -0.49; C 6.59 0.89 -0.10; C -2.73 7.36 1.32; C -1.68 5.27 -0.48; C -2.88 10.19 -0.18"}}, {"copies": 16, "per_nm²": 11.8, "mean_of_all_copies_eV": {"rev-vdW-DF2": 2.11, "r²SCAN+rVV10": 2.35, "optB88-vdW": 2.1, "RPBE": 2.5}, "in_rev-vdW-DF2": {"copies_by_their_bonds": {"C to 2 Mo and 2 Si": 6, "C to 4 Mo and 1 Si": 4, "C to 2 Mo and 1 Si": 2, "C to 5 Mo and 1 Si": 1, "C to 3 Mo and 1 Si": 1, "C to 5 Mo": 1, "C to 3 Mo and 2 Si": 1}, "bonds_to_the_slab_Å": {"C–Mo": "1.93 to 2.57", "C–Si": "1.81 to 2.08"}, "to_the_nearest_other_copy_Å": "2.59 to 3.08", "copies_under_a_slab_atom": 6, "mean_bader_charge_e": -1.71, "work_function_eV": 4.8, "largest_move_of_a_slab_atom_Å": 1.54, "the_last_copy_is_bonded": "C to 3 Mo and 2 Si", "the_last_copy's_wavenumbers_cm-1": "450 504 571", "structure_Å": "C 5.70 10.13 0.86; C 6.88 6.81 0.47; C 10.11 1.52 -0.48; C -1.63 5.18 -0.58; C 1.11 7.06 -0.38; C 5.12 3.86 0.04; C 6.52 0.84 -0.14; C 1.93 4.54 0.78; C 8.12 4.10 0.70; C -2.96 10.14 -0.12; C 2.79 1.29 0.55; C -0.14 9.84 0.95; C -1.37 8.34 -1.26; C -2.22 7.21 1.31; C 2.73 9.37 0.44; C 4.30 6.90 0.22"}}, {"copies": 17, "per_nm²": 12.6, "mean_of_all_copies_eV": {"rev-vdW-DF2": 2.13, "r²SCAN+rVV10": 2.37, "optB88-vdW": 2.12, "RPBE": 2.54}, "in_rev-vdW-DF2": {"copies_by_their_bonds": {"C to 4 Mo and 1 Si": 5, "C to 2 Mo and 2 Si": 5, "C to 3 Mo and 1 Si": 3, "C to 3 Mo and 2 Si": 2, "C to 5 Mo and 1 Si": 1, "C to 2 Mo and 1 Si": 1}, "bonds_to_the_slab_Å": {"C–Mo": "1.96 to 2.51", "C–Si": "1.81 to 2.02"}, "to_the_nearest_other_copy_Å": "2.76 to 3.07", "copies_under_a_slab_atom": 10, "mean_bader_charge_e": -1.74, "work_function_eV": 4.63, "largest_move_of_a_slab_atom_Å": 1.51, "the_last_copy_is_bonded": "C to 4 Mo and 1 Si", "the_last_copy's_wavenumbers_cm-1": "266 534 727", "structure_Å": "C 2.98 8.92 0.15; C 0.16 7.84 -1.62; C -0.87 3.65 0.08; C 5.49 3.37 -0.03; C 6.79 6.87 0.56; C 0.05 9.27 1.17; C -1.89 6.51 0.24; C 5.97 10.25 0.84; C 3.02 0.46 0.21; C 6.36 0.42 0.07; C 0.05 1.02 0.55; C 8.12 4.08 0.37; C -2.50 9.42 -0.29; C 9.23 1.43 -0.29; C 1.35 6.23 0.80; C 4.16 6.34 -0.26; C 2.03 3.21 -0.16"}}], "denser_layers": "With 18 copies PET-MAD's relaxations left no such layer: two copies came within bonding distance (32 starts). DFT didn't try that count. So the last row is where the search ended, and a real layer may saturate before or after it.", "whether_the_methods_agree_on_further_copies": {"margin_eV": 0.05, "on_each_member's_sign": {"agree": 2, "disagree": 0}, "on_each_pair's_order": {"agree": 0, "disagree": 0, "too_close_to_tell": 1}}, "doubts": ["Some of these results are doubtful; see the notes after them."], "notes_on_the_results": {"doubts": ["With 8, 12, 13, 14, 15, 16, 17 in the cell, atoms of the slab move by up to 1.6 Å, which the listed structures don't show. So those energies include a lifting of atoms or a rebuilding of the face, which wasn't searched for itself. They can lie several eV a cell above the lowest, so no further copy's energy is listed between such a row and the next."]}, "run_times": ["a search for a fragment's layers with the learned potential PET-MAD (92 atoms): 2,992 s on 16 vCPUs (AMD EPYC).", "anneals by molecular dynamics, and relaxations with a learned potential, and not DFT, 9 runs (73 to 89 atoms): 101 to 135 s each on one shared H100.", "relaxations with a learned potential, and not DFT, 9 runs (73 to 89 atoms): 1 to 3 s each on one shared H100.", "rev-vdW-DF2 relaxation of a slab in our DFT code, 36 runs (72 to 89 atoms): 31 to 240 s each on 16 vCPUs (AMD EPYC, Intel Xeon).", "rev-vdW-DF2 single point on a slab in our DFT code, with a search for lower electronic states, 11 runs (72 to 89 atoms): 20 to 553 s each on 16 vCPUs (AMD EPYC).", "r²SCAN+rVV10 single point on a slab in our DFT code, with a search for lower electronic states, 10 runs (72 to 89 atoms): 105 to 263 s each on 16 vCPUs (AMD EPYC).", "optB88-vdW single point on a slab in our DFT code, with a search for lower electronic states, 10 runs (72 to 89 atoms): 49 to 69 s each on 16 vCPUs (AMD EPYC).", "RPBE single point on a slab in our DFT code, with a search for lower electronic states, 10 runs (72 to 89 atoms): 42 to 71 s each on 16 vCPUs (AMD EPYC).", "rev-vdW-DF2 force constants of an adsorbate by finite differences in our DFT code, 9 runs (73 to 89 atoms): 83 to 122 s each on 16 vCPUs (AMD EPYC)."]}